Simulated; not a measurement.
{"property": "formation energy and charge levels of a defect in a 2D semiconductor or insulator", "host": "monolayer MoS₂ (2H)", "formula": "MoS2", "defect": "As on a site of S beside a vacancy on a site of S in the same plane of atoms", "symbol": "As_S–v_S", "series": ["Atoms on a site of S, beside a vacancy on a site of S in the same plane of atoms, in monolayer MoS₂, with what is put in changing", "Monolayers with As on the site of an anion beside a vacancy on the site of an anion in the same plane of atoms, with the host changing"], "method": "Plane-wave PAW DFT in our DFT code, on a free-standing monolayer that repeats only in its plane, with no symmetry and no vibrations. r²SCAN+rVV10 made 63 rough relaxations in a cell of 48 sites at one k-point, from different sites, remade bonds, random moves and net spins, and from the lowest neutral shapes among 120 relaxations in a learned potential. The search had no starts from the learned potential PET-MAD. In 3,051 other cases its starts gave a neutral form over 0.1 eV (4% of a typical gap) below the other first starts' in 1.0%, and such a form of another defect in 2.4%. That test covered only neutral states. r²SCAN+rVV10 relaxed the lowest few at each charge in the main cell of 108 sites at Γ, and HSE06, which has no dispersion here, relaxed the lowest few of those, and each charge's shape at the next. r²SCAN+rVV10 also tried HSE06's lowest. rev-vdW-DF2 relaxed only r²SCAN+rVV10's lowest, or failing that HSE06's. Each of these three functionals has its own lattice, which is held. Forces were brought under 0.025 eV/Å. The charges from −2 to +2 were tried. The screened hybrid is a single point on HSE06's structure. It is r²SCAN with a share of exact exchange that follows the sheet's calculated screening, from 6% at short range to 100% at long range. Spin–orbit coupling is only in the values that name it, which are single points with any moment along the normal. Each listed charge's lowest state in the main cell was tested by our DFT code's search for lower electronic states. A charged cell is corrected to a lone defect by our own form of the dielectric-slab correction (after Komsa and others, Phys. Rev. X 4, 031044), with r²SCAN+rVV10's static polarisabilities and the far atoms' potentials.", "lab_check_and_known_error": "This kind missed its lab check for levels, sites and ionisation energies, and passed it for the type of doping. The levels were measured by tunnelling in Mo and W dichalcogenides on substrates, while these sheets are free, and are themselves uncertain by 0.1 to 0.35 eV. With spin–orbit shifts added, HSE06's one-electron levels missed 21 measured depths by 0.30 eV on average (14% of the gap, against a mark of 10%), mostly by being shallower, and ordered 87% of clearly different pairs rightly. Its charge transition levels missed 12 by 0.29 eV (15%), the screened hybrid's by 0.27 (14%), and both ordered only 55% rightly. HSE06 had the measured type of doping in 24 of 26 cases, and the site, shape or spin in 10 of 14, some of them measured on thicker crystals, and two hosts' ionisation energies missed by 3% on average. Before doubtful measurements were set aside those were 25 of 29, 10 of 15 and, for three hosts, 6%. No formation energy was checked against a measurement. In r²SCAN+rVV10, and mostly in Mo and W dichalcogenides, a cell about twice as large moved formation energies and levels by 0.02 eV on average (under 1% of the mean energy or gap), though a shallow carrier's can move by 0.2. In that functional VASP repeated 49 formation energies to 0.02 eV on average (0.7% of their mean size), and 99 levels to under 0.01 eV (0.3% of the gap). In 59 cases from across this kind, a search with three times the starts found an HSE06 state that was over 0.1 eV lower (4% of a typical gap) at 10 of 195 charges, by up to 0.85 eV, though at none in a Mo or W dichalcogenide.", "definitions": "A defect counts as named while its guests stay near their sites and no other atom leaves its own by most of a bond. Other defects of the same atoms, such as swaps, weren't searched in full. Charge transition levels are thermodynamic, between the lowest shapes and spins found at each charge, and include the weakly screened energy of charging a sheet in vacuum. Of the band gaps, only the screened hybrid's and G₀W₀'s have that energy too, so a level just beyond another method's edge (a negative depth) can be inside a free sheet's gap. The screened hybrid's depths can be a few tenths of an eV too large, as its gap is mostly wider than G₀W₀'s and lacks spin–orbit coupling. A substrate or a dielectric would narrow the gap, and make donors and acceptors shallower. A carrier spreads over the cell if its mean weight on the outer half of the atoms is over 60% of that on all. A charge that is only such a carrier isn't counted, and a method that doesn't hold a charge has no value for its levels. A defect that is positive at mid-gap acts as a donor, and one that is negative as an acceptor, while a neutral one may still be a deep trap. There two charges are given where a level lies within 0.1 eV, and a neutral defect's spread carrier counts as given up. The screening length is 2π times the in-plane polarisability. One-electron levels are Kohn–Sham eigenvalues above that method's valence band, aligned by the far atoms with no charge correction. They're among the ten bands on either side of the last filled one, less those that spread over the cell. Without spin or spin–orbit coupling each holds two electrons. HSE06's solid reservoirs have r²SCAN+rVV10's cells, which are scaled to its own minimum unless they hold layers, chains or molecules. In a limit that is rich in one of the host's elements, the monolayer sets the other's, and no further compound is considered. A method in which the monolayer is unstable against its elements has no such limits. Heights count from the bent sheet, and nearest atoms are in Å from the defect's middle, with z along the normal. Moments are Hirshfeld's. A small v is a vacancy.", "notes": ["As_S–v_S(+1) is counted, in r²SCAN+rVV10 and the runs that start from it, with a net spin of 0 μB.", "At the charge +2, r²SCAN+rVV10 didn't hold a further hole at the defect.", "In the screened hybrid the charge +1 is stable over less than 0.15 eV, which is within the method's error."], "host_values": {"lattice_constants_Å": {"HSE06": [3.15], "r²SCAN+rVV10": [3.172], "rev-vdW-DF2": [3.17]}, "bonds_in_HSE06_Å": {"Mo–S": [2.39]}, "band_gap_eV": {"HSE06": 2.22, "screened hybrid": 2.75, "r²SCAN+rVV10": 1.77, "rev-vdW-DF2": 1.73, "r²SCAN+rVV10 with spin–orbit coupling": 1.73, "G₀W₀ from r²SCAN, on HSE06's structure": 2.49}, "valence_band_from_the_vacuum_eV": {"HSE06": -6.38, "screened hybrid": -6.66, "r²SCAN+rVV10": -6.16, "rev-vdW-DF2": -6.16, "r²SCAN+rVV10 with spin–orbit coupling": -6.12}, "static_screening_length_in_r²SCAN+rVV10_Å": 42.2, "formation_energy_eV_per_formula_unit": {"HSE06": -2.92, "r²SCAN+rVV10": -2.78, "rev-vdW-DF2": -2.68}}, "formation_energy_when_neutral_eV": {"from solid As (R-3m) and α-S": {"HSE06": 5.02, "r²SCAN+rVV10": 5.07, "rev-vdW-DF2": 4.89}, "on the two limits": "They are lower bounds, since a guest's own compounds with the host's elements may form first, which can raise them by several eV.", "Mo-rich, with As from solid As (R-3m)": {"HSE06": 2.1, "r²SCAN+rVV10": 2.29, "rev-vdW-DF2": 2.22}, "S-rich, with As from solid As (R-3m)": {"HSE06": 5.02, "r²SCAN+rVV10": 5.07, "rev-vdW-DF2": 4.89}}, "energy_to_part_it_into_its_two_neutral_defects_eV": {"HSE06": 0.13, "r²SCAN+rVV10": 0.15, "rev-vdW-DF2": 0.09}, "charge_with_the_Fermi_level_at_mid_gap": {"HSE06": "-1", "screened hybrid": "-1", "r²SCAN+rVV10": "-1", "rev-vdW-DF2": "-1"}, "charges_stable_within_the_gap": {"HSE06": [0, -1], "screened hybrid": [1, 0, -1]}, "charge_transition_levels": [{"transition": "(+1/0)", "caution": "Some of these results are doubtful; see the notes after them.", "from_the_vacuum_eV": {"HSE06": -6.54, "screened hybrid": -6.54, "r²SCAN+rVV10": -6.43, "rev-vdW-DF2": -6.42, "r²SCAN+rVV10 with spin–orbit coupling": -6.41}, "above_the_valence_band_eV": {"HSE06": -0.16, "screened hybrid": 0.12, "r²SCAN+rVV10": -0.27, "rev-vdW-DF2": -0.26, "r²SCAN+rVV10 with spin–orbit coupling": -0.29}, "below_the_conduction_band_eV": {"HSE06": 2.39, "screened hybrid": 2.63, "r²SCAN+rVV10": 2.04, "rev-vdW-DF2": 1.99, "r²SCAN+rVV10 with spin–orbit coupling": 2.02}, "notes_on_the_results": {"caution": ["At the charge +1, r²SCAN+rVV10 has another shape or spin than HSE06, and rev-vdW-DF2 starts from that."]}}, {"transition": "(0/-1)", "from_the_vacuum_eV": {"HSE06": -5.62, "screened hybrid": -5.6, "r²SCAN+rVV10": -5.55, "rev-vdW-DF2": -5.58, "r²SCAN+rVV10 with spin–orbit coupling": -5.55}, "above_the_valence_band_eV": {"HSE06": 0.76, "screened hybrid": 1.06, "r²SCAN+rVV10": 0.61, "rev-vdW-DF2": 0.58, "r²SCAN+rVV10 with spin–orbit coupling": 0.58}, "below_the_conduction_band_eV": {"HSE06": 1.46, "screened hybrid": 1.69, "r²SCAN+rVV10": 1.16, "rev-vdW-DF2": 1.15, "r²SCAN+rVV10 with spin–orbit coupling": 1.15}}, {"transition": "(-1/-2)", "from_the_vacuum_eV": {"HSE06": -3.74, "screened hybrid": -3.72, "r²SCAN+rVV10": -3.73, "rev-vdW-DF2": -3.68, "r²SCAN+rVV10 with spin–orbit coupling": -3.73}, "above_the_valence_band_eV": {"HSE06": 2.63, "screened hybrid": 2.94, "r²SCAN+rVV10": 2.43, "rev-vdW-DF2": 2.48, "r²SCAN+rVV10 with spin–orbit coupling": 2.4}, "below_the_conduction_band_eV": {"HSE06": -0.41, "screened hybrid": -0.19, "r²SCAN+rVV10": -0.67, "rev-vdW-DF2": -0.76, "r²SCAN+rVV10 with spin–orbit coupling": -0.67}}], "agreement_of_the_methods": "HSE06, r²SCAN+rVV10 and rev-vdW-DF2 agree on the sign of the formation energy from the elements, and span 0.18 eV, or 4% of the largest. HSE06, screened hybrid, r²SCAN+rVV10 and rev-vdW-DF2 agree on its charge at mid-gap. From the vacuum, the 4 functionals' (+1/0) levels span 0.12 eV, or 5% of HSE06's gap. From the vacuum, the 4 functionals' (0/-1) levels span 0.07 eV, or 3% of HSE06's gap. From the vacuum, the 4 functionals' (-1/-2) levels span 0.06 eV, or 3% of HSE06's gap.", "states": [{"charge": 1, "method": "HSE06", "net_spin_μB": 2, "structure": "One As lies 0.22 Å outwards and 0.13 Å sideways from a site of S, with 3 Mo at 2.50, 2.53 and 2.62 Å. A site of S is empty, and around it Mo–Mo is 3.17 (×2) and 3.20 Å, against 3.15 Å in the perfect sheet. The two sites are 3.15 Å apart, in one plane of atoms.", "largest_moments_μB": ["Mo 0.32", "Mo 0.29", "Mo 0.27", "Mo 0.26", "As 0.15", "Mo 0.08", "Mo 0.07"], "Bader_charges_e": ["As -0.20"], "one_electron_levels_in_the_gap_eV": {"HSE06": ["1.43: up, empty, 71% on Mo, 28% on S", "1.47: up, empty, 69% on Mo, 27% on S", "0.36: down, empty, 61% on Mo, 27% on S, 12% on As", "0.66: down, empty, 67% on Mo, 28% on S, 5% on As", "1.82: down, empty, 71% on Mo, 27% on S", "1.85: down, empty, 70% on Mo, 27% on S"], "r²SCAN+rVV10 with spin–orbit coupling": ["0.11 (×2): empty", "1.26 (×2): empty", "1.40 (×2): empty"]}, "charge_correction_eV": 0.75, "nearest_atoms": ["As 0.76 -1.30 1.74", "Mo 0.80 -3.24 -0.03", "Mo 2.36 -0.50 -0.05", "Mo -2.34 2.21 -0.07", "Mo -0.79 -0.55 -0.08", "Mo 0.83 2.21 -0.07", "S 2.36 1.31 1.51", "S 0.79 3.97 1.51", "S -2.31 3.97 1.51", "S -0.75 1.30 -1.55", "S -3.86 1.30 1.51", "S -2.33 -1.39 1.51", "S 2.38 -4.12 1.53", "S 3.94 -1.40 1.52", "S -0.76 -4.13 1.53", "S 0.79 -1.43 -1.59"], "next_states_found": [{"higher_by_eV": {"HSE06": 0.05}, "net_spin_μB": 0, "structure": "One As lies 0.18 Å outwards and 0.13 Å sideways from a site of S, with 3 Mo at 2.47, 2.54 and 2.56 Å. A site of S is empty, and around it Mo–Mo is 3.04 (×2) and 3.10 Å, against 3.15 Å in the perfect sheet. The two sites are 3.15 Å apart, in one plane of atoms."}]}, {"charge": 0, "method": "HSE06", "net_spin_μB": 1, "structure": "One As lies 0.18 Å outwards and 0.14 Å sideways from a site of S, with 3 Mo at 2.48, 2.54 and 2.57 Å. A site of S is empty, and around it Mo–Mo is 3.05 (×2) and 3.09 Å, against 3.15 Å in the perfect sheet. The two sites are 3.14 Å apart, in one plane of atoms.", "largest_moments_μB": ["Mo 0.24", "Mo 0.18", "Mo 0.16", "As 0.13", "Mo 0.05"], "Bader_charges_e": ["As -0.25"], "one_electron_levels_in_the_gap_eV": {"HSE06": ["1.71: up, empty, 71% on Mo, 27% on S", "1.90: up, empty, 70% on Mo, 27% on S", "0.60: down, empty, 61% on Mo, 26% on S, 12% on As", "1.90: down, empty, 71% on Mo, 27% on S", "2.00: down, empty, 70% on Mo, 27% on S"], "r²SCAN+rVV10 with spin–orbit coupling": ["0.25: empty", "1.21: empty", "1.36 (×2): empty", "1.45: empty"]}, "nearest_atoms": ["As 0.75 -1.30 1.70", "Mo -0.77 -0.44 -0.06", "Mo 0.85 -3.24 0.01", "Mo -2.29 2.20 -0.10", "Mo 2.37 -0.48 -0.07", "Mo 0.79 2.19 -0.11", "S 2.33 1.31 1.49", "S 0.78 3.95 1.48", "S -3.82 1.31 1.49", "S -2.29 3.96 1.48", "S -2.31 -1.36 1.50", "S 3.93 -1.40 1.51", "S 0.78 -1.42 -1.56", "S -0.75 -4.13 1.55", "S 2.41 -4.14 1.56", "S -0.75 1.31 -1.65"]}, {"charge": -1, "method": "HSE06", "net_spin_μB": 0, "structure": "One As lies 0.18 Å outwards and 0.13 Å sideways from a site of S, with 3 Mo at 2.51, 2.53 and 2.57 Å. A site of S is empty, and around it Mo–Mo is 3.03 and 3.05 (×2) Å, against 3.15 Å in the perfect sheet. The two sites are 3.15 Å apart, in one plane of atoms.", "Bader_charges_e": ["As -0.28"], "one_electron_levels_in_the_gap_eV": {"HSE06": ["0.11: filled, 69% on Mo, 25% on S, 6% on As", "0.23: filled, 62% on Mo, 27% on S, 11% on As", "1.99: empty, 72% on Mo, 27% on S", "2.07: empty, 70% on Mo, 27% on S"], "r²SCAN+rVV10 with spin–orbit coupling": ["0.01 (×2): filled", "0.09 (×2): filled", "0.21 (×2): filled", "1.44 (×2): empty", "1.54 (×2): empty"]}, "charge_correction_eV": 0.76, "nearest_atoms": ["As 0.76 -1.31 1.69", "Mo 0.81 -3.23 -0.02", "Mo -0.77 -0.44 -0.11", "Mo -2.27 2.19 -0.12", "Mo 0.77 2.19 -0.11", "Mo 2.37 -0.47 -0.07", "S -3.81 1.30 1.48", "S 2.31 1.31 1.49", "S -2.28 3.95 1.48", "S 0.77 3.96 1.48", "S -2.29 -1.34 1.48", "S 3.92 -1.39 1.51", "S 2.38 -4.12 1.54", "S -0.76 -4.12 1.54", "S 0.79 -1.41 -1.59", "S -0.75 1.32 -1.68"]}, {"charge": -2, "method": "HSE06", "net_spin_μB": 1, "structure": "One As lies 0.19 Å outwards and 0.14 Å sideways from a site of S, with 3 Mo at 2.52 (×2) and 2.58 Å. A site of S is empty, and around it Mo–Mo is 3.03, 3.05 and 3.17 Å, against 3.15 Å in the perfect sheet. The two sites are 3.15 Å apart, in one plane of atoms.", "largest_moments_μB": ["Mo 0.59", "Mo 0.58", "Mo -0.22", "Mo -0.10"], "Bader_charges_e": ["As -0.31"], "one_electron_levels_in_the_gap_eV": {"HSE06": ["0.07: up, filled, 59% on Mo, 37% on S", "0.19 (×2): up, filled, 68% on Mo, 27% on S", "0.29: up, filled, 60% on Mo, 28% on S, 11% on As", "1.13: up, filled, 71% on Mo, 27% on S", "0.02: down, filled, 62% on Mo, 31% on S, 7% on As", "0.12: down, filled, 59% on Mo, 39% on S", "0.22 (×2): down, filled, 68% on Mo, 26% on S, 6% on As", "0.54: down, filled, 66% on Mo, 26% on S, 8% on As"], "r²SCAN+rVV10 with spin–orbit coupling": ["0.02: filled", "0.08 (×2): filled", "0.13 (×2): filled", "0.18: filled", "0.22: filled", "0.31: filled", "0.48: filled", "1.22: filled"]}, "charge_correction_eV": 3.06, "nearest_atoms": ["As 0.76 -1.30 1.69", "Mo 0.80 -3.23 -0.02", "Mo -0.77 -0.42 -0.11", "Mo 2.38 -0.49 -0.08", "Mo 0.82 2.17 -0.15", "Mo -2.34 2.17 -0.16", "S 2.32 1.29 1.48", "S -2.30 3.93 1.46", "S -2.30 -1.33 1.48", "S 0.78 3.93 1.46", "S -3.83 1.29 1.47", "S 2.37 -4.12 1.54", "S -0.76 -4.12 1.54", "S 3.93 -1.41 1.51", "S 0.79 -1.42 -1.59", "S -0.75 1.33 -1.70"]}], "run_times": ["r²SCAN+rVV10 single point in our DFT code (48 atoms): 16 s on 4 vCPUs (AMD EPYC).", "r²SCAN+rVV10 rough relaxations of the search, up to eight in turn, in our DFT code, 16 runs (47 atoms): 33 to 1,325 s each on 4 vCPUs (AMD EPYC 9755).", "relaxations with a learned potential, and not DFT (47 atoms): 2 s on one shared H100.", "r²SCAN+rVV10 single point in our DFT code, 6 runs (107 to 108 atoms): 25 to 123 s each on 16 vCPUs (AMD EPYC, AMD EPYC 9755, Intel Xeon 6975P-C).", "r²SCAN+rVV10 relaxation in our DFT code, 8 runs (107 atoms): 68 to 308 s each on 16 vCPUs (AMD EPYC 9755, Intel Xeon 6975P-C, Intel Xeon Platinum 8488C).", "HSE06 single point in our DFT code (108 atoms): 13 s on one H200.", "HSE06 relaxation in our DFT code, 5 runs (107 atoms): 12 to 25 s each on one H100.", "HSE06 search for a lower electronic state in our DFT code, 5 runs (107 atoms): 33 to 123 s each on one H100.", "r²SCAN+rVV10 search for a lower electronic state in our DFT code, 4 runs (107 atoms): 315 to 770 s each on 16 vCPUs (AMD EPYC 9755).", "screened hybrid single point in our DFT code (108 atoms): 22 s on one H200.", "screened hybrid single point with a search for a lower electronic state in our DFT code, 4 runs (107 atoms): 45 to 118 s each on one H100.", "rev-vdW-DF2 single point in our DFT code (108 atoms): 21 s on 16 vCPUs (AMD EPYC).", "rev-vdW-DF2 relaxation with a search for a lower electronic state in our DFT code, 4 runs (107 atoms): 79 to 249 s each on 16 vCPUs (AMD EPYC 9755).", "r²SCAN+rVV10 spin–orbit single point in our DFT code (108 atoms): 10 s on one H200.", "r²SCAN+rVV10 spin–orbit single point with a search for a lower electronic state in our DFT code, 4 runs (107 atoms): 23 to 43 s each on one H100."]}